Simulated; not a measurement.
{"formula": "BiFe6O2(PO4)6", "space_group": "Pm", "property": "orbital make-up of the electronic states", "method": {"name": "r²SCAN+U (U = 2.5 eV on Fe), with Löwdin's projections of the states", "program": "our DFT code", "known_error": "In our tests on eleven compounds of Cr to Ni, VASP's U, which acts on other orbitals than our DFT code's, gave the d states 1 to 9 points more of the valence edge, in one made the lowest empty state another band's, and moved the d states' centre up by up to 0.4 eV and the anion's p down by up to 0.6 in the five where those were compared, while another choice of orbitals often changes a share by 10 to 60% of itself."}, "notes": ["Our DFT code projects the states on free atoms' orbitals, made orthogonal by Löwdin's method, and our own script averages over energy, so counts and shares are approximate.", "A shell's centre is the mean energy of the middle 80% of its filled states, over all its element's atoms, and its marks are the means around their 10% and 90% points. Its count includes its share of the bonds, so a formally empty shell has one too.", "What a shell has below the lowest energy that is counted, as in the 2s bands of N, O and F, is left out, so its count can be short.", "Energies are from the Fermi level, and states are counted down to −12 eV, or −17 for Bi 6s. A shell may have gaps between its marks, so its centre is a mean and needn't be a level. Weight in a distant band can pull a mark far out, and the centre too.", "The U lowers the filled states of the shell that it acts on and raises the empty ones, so these figures depend on its size.", "Densities of states are of both spins, and are converged to about 5%, except beside narrow peaks and in dips. Those at the Fermi level are averaged over about 0.1 eV, so beside a steep edge they take in its tail.", "The rest of the states lies in shells that aren't named, such as most elements' outer s, or in no orbital, as between the atoms. Most metals' empty p shells aren't projected on, so their neighbours' counts and shares take in part of that weight.", "These states are calculated without spin–orbit coupling, which would split Bi 6p.", "The remaining notes are on the crystal's structure and ground state.", "r²SCAN+U can choose the wrong magnetic order, or give one to a crystal that really has none."], "caution": "The crystal's structure or ground state is in some doubt; see the notes after the results.", "structure": {"cell": {"a": 7.555, "b": 6.314, "c": 10.276, "beta": 100.1}, "sites": [["Bi", "1a", -0.0027, 0, 0.0005], ["Fe", "1a", -0.0011, 0, 0.387], ["Fe", "1a", 0.4228, 0, 0.6175], ["Fe", "1b", 0.2989, 0.5, 0.9902], ["Fe", "1b", 0.8568, 0.5, 0.7409], ["Fe", "2c", 0.6425, 0.2551, 0.1916], ["P", "1a", 0.3335, 0, 0.2949], ["P", "1a", 0.3889, 0, 0.9455], ["P", "1a", 0.8578, 0, 0.6691], ["P", "1b", 0.4223, 0.5, 0.6993], ["P", "1b", 0.9151, 0.5, 0.4195], ["P", "1b", 0.9651, 0.5, 0.0668], ["O", "1a", 0.1389, 0, 0.2118], ["O", "1a", 0.284, 0, 0.4353], ["O", "1a", 0.4353, 0, 0.8089], ["O", "1a", 0.5638, 0, 0.0495], ["O", "1a", 0.665, 0, 0.5915], ["O", "1a", 0.776, 0, 0.2776], ["O", "1a", 0.9908, 0, 0.5739], ["O", "1b", 0.157, 0.5, 0.1407], ["O", "1b", 0.2987, 0.5, 0.8011], ["O", "1b", 0.53, 0.5, 0.0879], ["O", "1b", 0.6192, 0.5, 0.7716], ["O", "1b", 0.7359, 0.5, 0.3153], ["O", "1b", 0.8678, 0.5, 0.5572], ["O", "1b", 0.9951, 0.5, 0.9216], ["O", "2c", 0.0218, 0.3055, 0.391], ["O", "2c", 0.2653, 0.1855, 0.9722], ["O", "2c", 0.3869, 0.3039, 0.6098], ["O", "2c", 0.4366, 0.1985, 0.271], ["O", "2c", 0.8589, 0.2985, 0.0909], ["O", "2c", 0.8931, 0.1903, 0.7646]], "relaxed_in": "r²SCAN+U (U = 2.5 eV on Fe)", "starting_structure": "a calculated one from the Alexandria database"}, "values": {"filled_shells": {"Bi 6s": {"electrons_per_atom": 1.9, "centre_eV": -8.64, "lower_mark_eV": -10.5, "upper_mark_eV": -1.6}, "Bi 6p": {"electrons_per_atom": 1.2, "centre_eV": -4.67, "lower_mark_eV": -7.3, "upper_mark_eV": -2.2}, "Fe 3d": {"electrons_per_atom": 5.6, "centre_eV": -5.69, "lower_mark_eV": -7.5, "upper_mark_eV": -1.8}, "P 3p": {"electrons_per_atom": 1.0, "centre_eV": -5.29, "lower_mark_eV": -7.2, "upper_mark_eV": -2.6}, "O 2p": {"electrons_per_atom": 5.1, "centre_eV": -3.08, "lower_mark_eV": -7.0, "upper_mark_eV": -0.7}}, "states_at_the_fermi_level_per_eV_per_atom": 0.17, "mean_states_per_eV_per_atom_in_ranges_from_the_fermi_level": {"−1.5 to 0 eV": 0.67, "−0.3 to 0 eV": 0.43, "0 to 0.3 eV": 0.072, "0 to 1.5 eV": 0.018}, "shares_at_the_fermi_level_percent": {"O 2p": 85, "Fe 3d": 12, "the rest": 2}, "states_at_the_fermi_level_per_eV_per_atom_of_its_element": {"Bi 6s": 0.005, "Bi 6p": 0.01, "Fe 3d": 0.13, "P 3p": 0.004, "O 2p": 0.21}}, "ground_state": {"method": "r²SCAN+U", "program": "our DFT code", "energy_above_hull_meV_per_atom": 51, "magnetic_order": "antiferromagnetic", "kind_of_order_is_decided_in_this_method": false}, "notes_on_the_results": {"notes": ["Within 1.5 eV of the Fermi level the density of states, per eV and atom and averaged over about 0.1 eV, is highest (0.90) at −0.65 eV. Within 1.5 eV of the Fermi level it is lowest (0.000) at +1.35 eV.", "The remaining notes are on the crystal's structure and ground state.", "The magnetic order is undecided, since the lowest states are too close to rank with confidence.", "The electrons with a U may settle in several states, and this is the lowest that a search found in this cell.", "The ground state's Fermi level lies about 0.3 eV below a gap of about 2.0 eV, with 2 holes between them for every 78 atoms. A functional without exact exchange, or a high symmetry, can spread out a carrier that the real crystal traps.", "The crystal comes out as a metal with its U, which suits insulators: a U favours moments, and an order of charges or orbitals that would open a gap can be missed."]}, "run_times": {"this_property": ["Our DFT code, r²SCAN+U single point with density of states (78 atoms, 72 k-points, 330-point k-mesh for the density of states, spin-polarised): 46 min on 16 vCPUs (AMD EPYC)."]}}